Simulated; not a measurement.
{"material": "amorphous P₀.₅Sc₀.₅O₁.₂₂N₀.₅₂ on 4H-SiC", "family": "amorphous insulators on GaN and silicon carbide", "design": {"channel": "4H-SiC", "host": "P", "guest": "Sc", "share": 0.5, "nitrogen": 0.3}, "what": "one cell of amorphous P₀.₅Sc₀.₅O₁.₂₂N₀.₅₂", "formula": "Sc21N22O51P21", "method": "Quenched from the melt with the learned potential PET-MAD, which also gave the vibrations, and relaxed with its cell in r²SCAN (our DFT code). The gap with vibrations is from one snapshot, so its difference from the gap at rest is noisy. A gap is at Γ. It passes over one filled level for every 20 anions, and up to as many empty ones that are spread over fewer than ten atoms. The optical permittivity is from r²SCAN in VASP.", "check_against_measurements": {"summary": "Barriers for holes were compared with 18 photoemission values from three groups, mostly of simple oxides on GaN. A change of insulator within one group's values was 0.63 eV off, against 1.03 eV for predicting no change, but among the metal oxides alone it was hardly better than predicting no change. Barriers for electrons failed the same check (1.6 eV off, no better than no change), and oxynitrides, the interface's own dipole and the other properties are unchecked.", "properties": {"barrier for holes": {"bar": "missed, with an error in a change of 0.63 eV, where 0.5 was allowed and predicting no change gives 1.03", "least_change_taken_as_resolved": "0.65 eV"}}, "failed": {"barrier for electrons": "an error in a change of 1.63 eV, against a bar of 0.50 and 1.60 for predicting no change"}}, "caveats": ["The hybrid's gaps of these glasses can miss those of real films by about 2 eV either way. Silica's is 9.9 eV against a measured 8.9 (Afanas'ev and Stesmans, 2000), and MgO's barriers on GaN are 2.3 eV for holes and 0.1 for electrons, against a measured 1.2 and 2.8 (Supardan and colleagues, 2019)."], "caution": "Some of these results are doubtful; see the notes after them.", "quench_ps": 14.1, "partly_crystallised": false, "density_g_cm3": 3.011, "optical_permittivity_zz": 3.59, "gap_ev": {"r2scan": 3.726, "hse06": 4.881, "dielectric_dependent_pbe0": 5.927, "dielectric_dependent_pbe0_with_vibrations": 5.847}, "cations": {"P": {"anions_around": 3.905, "median_bond_angstrom": 1.568}, "Sc": {"anions_around": 6.0, "median_bond_angstrom": 2.166}}, "largest_force_left_ev_angstrom": 0.028, "structure_from_learned_potential": {"lattice_angstrom": [[11.482, 0.0, 0.0], [0.0, 11.482, 0.0], [0.0, 0.0, 11.482]], "sites_fractional": [["P", 0.7898, 0.4303, 0.4538], ["O", 0.4026, 0.4138, 0.8986], ["O", 0.8821, 0.3816, 0.365], ["O", 0.603, 0.4596, 0.826], ["N", 0.4606, 0.6139, 0.1894], ["O", 0.7633, 0.2358, 0.1896], ["P", 0.2162, 0.3714, 0.2243], ["P", 0.4075, 0.6869, 0.292], ["N", 0.4726, 0.3844, 0.6718], ["Sc", 0.2166, 0.9021, 0.7388], ["N", 0.0908, 0.6569, 0.1565], ["O", 0.9946, 0.1229, 0.1648], ["Sc", 0.3749, 0.5154, 0.05], ["Sc", 0.82, 0.7314, 0.8962], ["O", 0.459, 0.1098, 0.2636], ["O", 0.087, 0.3137, 0.7204], ["O", 0.5418, 0.2535, 0.8446], ["Sc", 0.3589, 0.336, 0.4872], ["O", 0.0177, 0.2188, 0.4988], ["O", 0.3287, 0.782, 0.8265], ["Sc", 0.5048, 0.756, 0.792], ["P", 0.8046, 0.7585, 0.1763], ["N", 0.7486, 0.7824, 0.0499], ["O", 0.3871, 0.5125, 0.5149], ["P", 0.8121, 0.4455, 0.9683], ["P", 0.1716, 0.623, 0.2607], ["O", 0.0952, 0.5825, 0.3659], ["N", 0.6664, 0.667, 0.8124], ["O", 0.7266, 0.726, 0.5401], ["N", 0.4877, 0.754, 0.3783], ["O", 0.4187, 0.0387, 0.0165], ["N", 0.081, 0.3591, 0.2257], ["O", 0.1101, 0.082, 0.3323], ["O", 0.6922, 0.1444, 0.4295], ["Sc", 0.1064, 0.1653, 0.622], ["Sc", 0.0617, 0.5608, 0.999], ["O", 0.6904, 0.7496, 0.2552], ["N", 0.6164, 0.0961, 0.6962], ["O", 0.0726, 0.7946, 0.6688], ["P", 0.4711, 0.5204, 0.6191], ["P", 0.2678, 0.7659, 0.9476], ["O", 0.8513, 0.5185, 0.5329], ["Sc", 0.9857, 0.2266, 0.3382], ["N", 0.7056, 0.1054, 0.0135], ["N", 0.376, 0.0209, 0.7219], ["N", 0.1366, 0.5263, 0.6374], ["Sc", 0.9931, 0.9115, 0.3356], ["P", 0.4399, 0.9113, 0.0435], ["O", 0.5123, 0.2885, 0.4277], ["O", 0.8765, 0.1039, 0.8128], ["P", 0.2357, 0.8895, 0.4811], ["P", 0.3346, 0.0795, 0.5961], ["Sc", 0.6025, 0.2247, 0.5647], ["Sc", 0.1428, 0.6686, 0.5352], ["O", 0.736, 0.3388, 0.534], ["P", 0.5147, 0.0076, 0.6672], ["N", 0.2733, 0.6984, 0.3163], ["O", 0.6879, 0.029, 0.2548], ["Sc", 0.3893, 0.1732, 0.1213], ["Sc", 0.595, 0.2136, 0.2902], ["P", 0.6986, 0.2335, 0.0698], ["O", 0.3149, 0.9258, 0.3825], ["P", 0.9592, 0.0065, 0.8488], ["O", 0.5025, 0.8916, 0.1632], ["O", 0.1131, 0.9348, 0.1822], ["O", 0.8543, 0.4797, 0.8461], ["O", 0.5482, 0.8779, 0.6816], ["N", 0.703, 0.9218, 0.4476], ["O", 0.5097, 0.6154, 0.9599], ["N", 0.8767, 0.8925, 0.5981], ["N", 0.7568, 0.3153, 0.9699], ["O", 0.8607, 0.6396, 0.2061], ["N", 0.3286, 0.8291, 0.0515], ["N", 0.8953, 0.8659, 0.1894], ["O", 0.5259, 0.8537, 0.9548], ["O", 0.5944, 0.5549, 0.5735], ["Sc", 0.7561, 0.5882, 0.6652], ["N", 0.7125, 0.5402, 0.0075], ["O", 0.1506, 0.825, 0.9188], ["Sc", 0.8336, 0.0358, 0.1198], ["Sc", 0.4859, 0.9474, 0.3526], ["O", 0.5676, 0.2638, 0.1123], ["O", 0.8876, 0.6931, 0.713], ["O", 0.2546, 0.6324, 0.975], ["Sc", 0.9549, 0.4997, 0.2419], ["O", 0.1245, 0.4683, 0.8619], ["O", 0.7004, 0.4909, 0.3735], ["O", 0.078, 0.0282, 0.7817], ["O", 0.2771, 0.7906, 0.5661], ["O", 0.2467, 0.5108, 0.2112], ["N", 0.4628, 0.0452, 0.5316], ["O", 0.8847, 0.7887, 0.4065], ["O", 0.9701, 0.6901, 0.9645], ["P", 0.1153, 0.0692, 0.1983], ["P", 0.1141, 0.4403, 0.7346], ["O", 0.219, 0.1237, 0.1401], ["N", 0.2132, 0.999, 0.5687], ["Sc", 0.7079, 0.1609, 0.8444], ["N", 0.2851, 0.2076, 0.5879], ["P", 0.7443, 0.0316, 0.3769], ["O", 0.4358, 0.6102, 0.7092], ["P", 0.8, 0.8342, 0.5004], ["P", 0.94, 0.817, 0.6933], ["Sc", 0.5835, 0.7368, 0.1015], ["P", 0.6263, 0.571, 0.9045], ["N", 0.9149, 0.8764, 0.8175], ["O", 0.9172, 0.4575, 0.057], ["O", 0.9681, 0.9957, 0.9837], ["O", 0.1192, 0.8374, 0.4368], ["P", 0.4939, 0.3701, 0.8124], ["O", 0.2787, 0.3265, 0.3325], ["O", 0.8771, 0.0517, 0.3628], ["Sc", 0.0315, 0.8252, 0.0645], ["Sc", 0.6351, 0.6541, 0.4025], ["O", 0.3007, 0.3435, 0.1172]]}, "structure_after_r2scan": {"lattice_angstrom": [[11.559, 0.027, 0.316], [0.027, 11.475, 0.266], [0.316, 0.266, 11.318]], "sites_fractional": [["P", 0.7844, 0.4264, 0.4657], ["O", 0.4031, 0.4016, 0.9188], ["O", 0.8654, 0.3664, 0.37], ["O", 0.6037, 0.4522, 0.84], ["N", 0.4479, 0.6054, 0.1987], ["O", 0.758, 0.2229, 0.1873], ["P", 0.2076, 0.3848, 0.238], ["P", 0.3993, 0.675, 0.3061], ["N", 0.4741, 0.3835, 0.6861], ["Sc", 0.22, 0.8946, 0.7294], ["N", 0.1029, 0.7025, 0.1525], ["O", 0.9956, 0.139, 0.1483], ["Sc", 0.3722, 0.5168, 0.0597], ["Sc", 0.8272, 0.7093, 0.9039], ["O", 0.4464, 0.1155, 0.2527], ["O", 0.0903, 0.3179, 0.7228], ["O", 0.5436, 0.2459, 0.8569], ["Sc", 0.3574, 0.356, 0.4953], ["O", 0.0083, 0.2024, 0.5019], ["O", 0.341, 0.7875, 0.8219], ["Sc", 0.5153, 0.7511, 0.7936], ["P", 0.8046, 0.7562, 0.1776], ["N", 0.7472, 0.7692, 0.0519], ["O", 0.4157, 0.5236, 0.5208], ["P", 0.8193, 0.4419, 0.97], ["P", 0.1582, 0.6362, 0.2564], ["O", 0.0709, 0.5849, 0.3542], ["N", 0.6733, 0.6596, 0.8185], ["O", 0.7412, 0.7208, 0.5531], ["N", 0.4802, 0.7491, 0.3782], ["O", 0.4259, 0.0386, 0.0078], ["N", 0.0758, 0.3567, 0.2388], ["O", 0.1032, 0.0804, 0.3157], ["O", 0.697, 0.1508, 0.4339], ["Sc", 0.105, 0.1677, 0.6246], ["Sc", 0.0804, 0.5656, 0.0085], ["O", 0.6916, 0.7454, 0.2644], ["N", 0.6022, 0.0875, 0.6955], ["O", 0.0829, 0.7888, 0.6699], ["P", 0.4828, 0.521, 0.634], ["P", 0.2758, 0.7705, 0.9456], ["O", 0.8592, 0.5004, 0.5402], ["Sc", 0.9771, 0.2163, 0.3406], ["N", 0.7043, 0.1019, 0.0149], ["N", 0.3672, 0.0152, 0.7125], ["N", 0.1612, 0.5214, 0.6219], ["Sc", 0.9948, 0.9104, 0.3189], ["P", 0.4454, 0.9101, 0.0358], ["O", 0.5042, 0.2918, 0.4257], ["O", 0.8634, 0.0917, 0.7919], ["P", 0.2326, 0.8984, 0.4703], ["P", 0.3335, 0.0819, 0.5848], ["Sc", 0.5896, 0.2223, 0.565], ["Sc", 0.1563, 0.6691, 0.5188], ["O", 0.7194, 0.3399, 0.5505], ["P", 0.5057, 0.0013, 0.6582], ["N", 0.2626, 0.6738, 0.3393], ["O", 0.6557, 0.026, 0.279], ["Sc", 0.3919, 0.1791, 0.1046], ["Sc", 0.5846, 0.2084, 0.2895], ["P", 0.6996, 0.2308, 0.0653], ["O", 0.3114, 0.93, 0.3632], ["P", 0.9523, 0.0047, 0.8371], ["O", 0.5031, 0.8906, 0.1578], ["O", 0.1059, 0.9478, 0.1575], ["O", 0.8562, 0.4892, 0.8431], ["O", 0.5401, 0.8716, 0.6685], ["N", 0.7119, 0.9205, 0.4666], ["O", 0.5135, 0.609, 0.9723], ["N", 0.8904, 0.8867, 0.6002], ["N", 0.7696, 0.3112, 0.966], ["O", 0.8682, 0.6401, 0.2066], ["N", 0.3353, 0.8266, 0.0496], ["N", 0.8873, 0.8693, 0.1802], ["O", 0.5351, 0.8522, 0.9483], ["O", 0.6095, 0.5557, 0.5952], ["Sc", 0.7736, 0.5771, 0.679], ["N", 0.7148, 0.5293, 0.0154], ["O", 0.1621, 0.8337, 0.9134], ["Sc", 0.8396, 0.0464, 0.1196], ["Sc", 0.4823, 0.9488, 0.3352], ["O", 0.5711, 0.2692, 0.1083], ["O", 0.9006, 0.6857, 0.7187], ["O", 0.2593, 0.6359, 0.9714], ["Sc", 0.9403, 0.4894, 0.2513], ["O", 0.1211, 0.4807, 0.8554], ["O", 0.7085, 0.5049, 0.3866], ["O", 0.0718, 0.0308, 0.7681], ["O", 0.2778, 0.7982, 0.5554], ["O", 0.2152, 0.5228, 0.1837], ["N", 0.4645, 0.0477, 0.5192], ["O", 0.8903, 0.7912, 0.4045], ["O", 0.9808, 0.6839, 0.9669], ["P", 0.1124, 0.08, 0.1778], ["P", 0.1225, 0.4437, 0.7296], ["O", 0.2194, 0.1349, 0.1191], ["N", 0.2139, 0.0067, 0.5567], ["Sc", 0.6972, 0.1436, 0.8384], ["N", 0.2876, 0.2111, 0.5831], ["P", 0.7352, 0.0321, 0.3853], ["O", 0.44, 0.6066, 0.7245], ["P", 0.8113, 0.8322, 0.5083], ["P", 0.9516, 0.8103, 0.697], ["Sc", 0.5823, 0.7314, 0.1128], ["P", 0.6291, 0.5623, 0.9146], ["N", 0.9239, 0.8676, 0.8239], ["O", 0.9216, 0.4547, 0.0556], ["O", 0.9591, 0.0083, 0.973], ["O", 0.1177, 0.8471, 0.4323], ["P", 0.4962, 0.3647, 0.827], ["O", 0.2623, 0.3823, 0.3564], ["O", 0.8642, 0.0494, 0.3365], ["Sc", 0.0259, 0.8361, 0.0457], ["Sc", 0.6333, 0.6612, 0.4262], ["O", 0.3052, 0.3479, 0.1433]]}, "notes_on_the_results": {"known_limit": "Against 12 measured cases on GaN and SiC, ten of this method's conduction edges were within about 0.8 eV, as often high as low. MgO's was about 3 eV too low, and that of an oxide of Al and Ti 1.5 eV too high. So a change in the barrier for electrons between insulators was no better than predicting none. "}, "run_times": ["r²SCAN and HSE06 on the channel's crystal in our DFT code (8 atoms): 8 s on 16 vCPUs (Intel Xeon).", "melt, quench and vibrations of the glass with PET-MAD, 6 runs (115 atoms): 2,564 to 2,860 s each on 4 vCPUs (AMD EPYC).", "r²SCAN relaxation of the glass in our DFT code, 6 runs (115 atoms): 207 to 854 s each on 16 vCPUs (AMD EPYC, Intel Xeon).", "levels of the glass in our DFT code, once with HSE06 and twice with dielectric-dependent PBE0, 6 runs (115 atoms): 261 to 494 s each on 16 vCPUs (AMD EPYC).", "melt and quench of the insulator on the channel with PET-MAD, 10 runs (288 atoms): 838 to 5,578 s each on 16 vCPUs (AMD EPYC, Intel Xeon).", "r²SCAN relaxation of the stack in our DFT code, 10 runs (384 atoms): 232 to 477 s each on 16 vCPUs (AMD EPYC, Intel Xeon)."]}